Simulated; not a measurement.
{"material": "amorphous SiO₂/largely crystalline HfO₂ with an oxide layer of 50% C and 50% Sr", "family": "dipole layers between amorphous silica and largely crystalline hafnia", "design": {"dopant": "C", "codopant": "Sr", "share": 50}, "added_cations_1e14_per_cm2": {"C": 3.63, "Sr": 3.63}, "method": "Learned potentials made this structure. NEP89 quenched the two films, and PET-MAD relaxed them, and then, with every mass set to 25 u, melted the middle of the stack at 5000 K, held it at 3200 K for 4.5 ps, cooled it to 1400 K in 9 ps and then to 100 K, and relaxed it. r²SCAN at 500 eV (PAW, Γ point, dipole correction) then relaxed it for up to 12 steps, towards 0.12 eV/Å. Atoms tagged 0 stayed where the potentials put them, and those tagged 2 moved as one body. The undoped stacks' and crystalline oxides' values were calculated beforehand in the DFT code, with the same PAW files. A threshold shift is the vacuum step of a blank, which is the same stack with a layer of HfO₂, less this stack's. In trials with C alone, no chain of bonds joined the silica to the hafnia in 12 of 16 cells. The shift of such a cell is that of two separate faces with the oxide between them, and not of a bonded gate stack. About half of the carbon was free CO₂.", "check_against_measurements": "This method missed its check: for six elements, differences between mean shifts were 0.32 V off, where 0.25 was allowed and predicting no change gives 0.44. That supports a large change's direction, and not its size. The other quantities are unchecked. No measured shift was compared for C. Measured with Sr alone, in other stacks: the most negative of five caps of unknown dose (Kirsch et al., Applied Physics Letters, 2008), whose shifts were 0.25 to 0.6 V in size (Sivasubramani et al., VLSI Symposium 2007).", "limits": "There is no silicon channel, gate metal or fixed charge, and the layer was put at the interface by hand. The potentials have no explicit long-range electrostatics. PET-MAD's energies favour large dipoles more than r²SCAN's do, so it probably exaggerates differences between layers. The slab's free faces can set its gap. The melt's height is fixed by an assumed volume for each oxide, which the added thickness mostly repeats.", "note": "This is one small glass. Its step scatters from glass to glass by 0.6 to 1.2 V, depending on the layer, so only the mean of many is a prediction. A state's shares are as the DFT code divides it among the atoms, and another division would give other shares.", "zero_of_the_shifts": "The blank only adds HfO₂ to HfO₂, which should shift nothing, yet its vacuum step lies 0.26 ± 0.05 V from that of the stack with no layer, for an unknown cause. So the zero of these shifts is unsure by about that much, and those from the blank were mostly more negative than the measured ones.", "threshold_shift_of_all_cells_V": {"mean": -0.908, "standard_error": 0.102, "cells": 125, "mean_from_the_stack_with_no_layer": -0.639}, "r2SCAN": {"vacuum_step_hafnia_less_silica_eV": -1.479, "slab_gap_eV": 4.311, "highest_filled_state_shares": {"Si": 0.05, "O": 0.94, "Hf": 0.0, "Sr": 0.01, "C": 0.0}, "lowest_empty_state_shares": {"Si": 0.0, "O": 0.4, "Hf": 0.6, "Sr": 0.0, "C": 0.0}, "threshold_shift_V": 0.086, "largest_force_left_eV_per_angstrom": 0.11, "dopants": {"C": {"effective_coordination_number": 2.67, "oxygen_bond_angstrom": 1.25, "share_of_its_oxygens_on_Si": 0.0, "share_of_its_oxygens_on_Hf": 0.55}, "Sr": {"effective_coordination_number": 5.21, "oxygen_bond_angstrom": 2.504, "share_of_its_oxygens_on_Si": 0.18, "share_of_its_oxygens_on_Hf": 0.64}}, "Si_O_Si_bridges": 46, "oxygens_on_one_Si": 4, "O_O_bonds": 0}, "structure_from_the_learned_potentials": {"cell_angstrom": [10.5, 10.5, 30.0], "elements": "Si O O O O O O O O O Si Si O Si O O O O O Si O O Si Si Si O O Si O O O O O Si Si Si Si O O O Si O Si O O Si O Si O O O O O O O Si Si O O Si O Si Si O O Si O O O O O Si Hf Hf O Hf Hf O O O Hf O Hf O O O O O O O O O O O Hf Hf O O O O O O O O O O O Hf O O O Hf O Hf Hf O Hf O O Hf O Hf Hf O O Hf O O Hf O O Hf Hf O Hf O O O Hf O Hf O O Hf O Sr Sr O O C O O O C O O Sr O C O Sr C O O", "tags": "01001000000011111010000110011010001111010101011010101011001001100001111011121212221222222221112211222112122112121211121212221112211121211112122111111111111111111111", "positions_angstrom": [[1.001, 0.464, 6.405], [0.715, 9.159, 10.184], [0.733, 9.462, 5.779], [10.414, 1.648, 6.064], [2.286, 8.6, 12.44], [9.079, 9.995, 8.743], [3.467, 5.588, 7.618], [7.79, 6.24, 5.417], [2.524, 7.428, 5.792], [0.857, 7.606, 7.73], [3.625, 1.691, 6.869], [9.263, 5.832, 6.0], [8.885, 1.424, 12.485], [5.223, 10.332, 12.125], [6.946, 1.835, 20.102], [7.283, 3.598, 12.418], [5.745, 8.776, 12.297], [1.061, 4.887, 7.967], [0.39, 10.211, 12.587], [0.24, 6.236, 8.36], [2.949, 3.075, 7.356], [9.174, 3.035, 8.097], [0.988, 7.881, 6.128], [7.602, 5.003, 11.52], [1.831, 3.635, 12.734], [4.939, 6.402, 5.469], [7.831, 2.153, 6.039], [10.407, 1.183, 11.994], [0.106, 6.236, 9.949], [4.55, 7.909, 7.549], [4.855, 2.31, 9.958], [6.599, 3.22, 8.097], [0.977, 0.293, 8.011], [2.572, 4.368, 8.23], [7.556, 2.071, 11.83], [0.071, 10.379, 9.294], [0.015, 5.95, 11.544], [7.577, 8.904, 10.567], [10.41, 6.859, 5.408], [1.718, 0.779, 15.116], [3.802, 6.824, 6.584], [7.845, 2.237, 10.247], [9.294, 2.764, 6.473], [7.765, 4.761, 9.909], [5.089, 1.95, 6.201], [6.479, 7.834, 11.176], [5.229, 4.572, 11.339], [7.906, 3.385, 9.074], [0.802, 2.375, 12.584], [3.947, 0.714, 8.102], [2.989, 4.188, 9.747], [9.305, 6.053, 7.624], [0.012, 1.107, 10.372], [6.349, 5.993, 7.579], [1.231, 4.982, 12.015], [4.164, 3.596, 10.704], [7.565, 9.588, 9.073], [6.233, 4.165, 5.642], [0.007, 7.473, 12.146], [6.339, 5.727, 5.973], [6.504, 0.295, 8.847], [4.995, 0.808, 9.347], [0.834, 8.814, 11.769], [2.498, 0.951, 5.957], [7.126, 8.416, 8.054], [6.422, 2.822, 6.51], [9.533, 4.225, 5.748], [9.169, 5.198, 11.98], [5.628, 7.32, 9.888], [2.292, 3.923, 14.228], [4.596, 10.361, 10.615], [5.906, 7.376, 8.284], [1.853, 2.714, 20.472], [8.71, 2.932, 20.331], [0.394, 6.763, 15.628], [8.823, 7.066, 24.164], [5.555, 8.29, 20.377], [1.819, 8.321, 22.579], [3.471, 9.279, 20.825], [1.822, 0.346, 22.774], [3.572, 9.733, 23.063], [5.322, 8.321, 22.581], [1.972, 7.643, 16.805], [0.075, 5.917, 24.587], [3.572, 3.11, 24.534], [8.822, 5.594, 22.778], [0.072, 8.356, 24.536], [5.32, 3.07, 22.578], [7.068, 3.109, 24.534], [7.071, 8.359, 24.539], [3.573, 0.67, 24.588], [10.296, 7.091, 20.496], [3.508, 4.18, 20.899], [3.82, 1.609, 20.374], [3.572, 4.481, 23.063], [0.072, 9.731, 23.066], [9.044, 1.793, 18.624], [5.095, 3.958, 18.719], [0.073, 3.108, 24.532], [7.071, 0.669, 24.592], [1.822, 3.071, 22.578], [9.087, 9.474, 18.753], [10.488, 1.784, 20.671], [3.573, 5.919, 24.59], [4.81, 6.696, 19.467], [8.821, 8.321, 22.581], [5.324, 0.345, 22.774], [10.402, 0.492, 19.064], [6.59, 8.272, 15.791], [5.321, 5.595, 22.775], [0.221, 4.222, 21.015], [7.072, 9.732, 23.068], [8.851, 6.208, 16.457], [1.824, 7.066, 24.161], [5.415, 3.009, 20.473], [9.053, 4.457, 19.014], [2.619, 9.634, 14.074], [8.821, 0.345, 22.779], [1.796, 1.213, 18.988], [5.323, 1.816, 24.161], [7.111, 9.554, 20.997], [8.822, 1.817, 24.163], [5.322, 7.066, 24.164], [7.07, 5.92, 24.588], [4.001, 1.16, 17.348], [3.519, 0.082, 19.078], [0.093, 6.774, 17.773], [0.073, 0.669, 24.588], [1.823, 1.818, 24.161], [0.824, 9.377, 15.74], [0.174, 9.624, 20.835], [1.66, 8.22, 20.479], [7.071, 4.482, 23.063], [2.087, 8.953, 18.512], [0.073, 4.482, 23.062], [1.725, 3.982, 18.833], [7.045, 4.25, 20.934], [7.294, 7.306, 19.827], [8.771, 8.447, 20.421], [1.825, 5.596, 22.771], [0.241, 5.42, 19.451], [3.568, 8.36, 24.533], [8.821, 3.07, 22.579], [3.557, 5.268, 19.022], [6.001, 1.364, 16.34], [1.974, 2.995, 16.432], [7.156, 0.344, 18.176], [3.227, 3.11, 11.992], [6.331, 1.059, 12.213], [0.92, 0.138, 15.941], [2.945, 6.006, 17.22], [2.095, 6.406, 19.898], [4.173, 0.08, 13.33], [4.828, 1.753, 16.486], [0.33, 0.777, 16.85], [5.921, 6.154, 15.133], [7.023, 5.498, 18.385], [7.008, 6.486, 11.924], [10.027, 6.553, 16.56], [4.332, 2.729, 15.825], [4.827, 3.974, 13.749], [6.265, 7.225, 15.439], [3.215, 8.389, 15.435], [5.236, 9.556, 18.88]]}, "structure_after_r2SCAN": {"cell_angstrom": [10.5, 10.5, 30.0], "elements": "Si O O O O O O O O O Si Si O Si O O O O O Si O O Si Si Si O O Si O O O O O Si Si Si Si O O O Si O Si O O Si O Si O O O O O O O Si Si O O Si O Si Si O O Si O O O O O Si Hf Hf O Hf Hf O O O Hf O Hf O O O O O O O O O O O Hf Hf O O O O O O O O O O O Hf O O O Hf O Hf Hf O Hf O O Hf O Hf Hf O O Hf O O Hf O O Hf Hf O Hf O O O Hf O Hf O O Hf O Sr Sr O O C O O O C O O Sr O C O Sr C O O", "tags": "01001000000011111010000110011010001111010101011010101011001001100001111011121212221222222221112211222112122112121211121212221112211121211112122111111111111111111111", "positions_angstrom": [[1.001, 0.464, 6.405], [0.706, 9.16, 10.134], [0.733, 9.462, 5.779], [10.414, 1.648, 6.064], [2.42, 8.622, 12.232], [9.079, 9.995, 8.743], [3.467, 5.588, 7.618], [7.79, 6.24, 5.417], [2.524, 7.428, 5.792], [0.857, 7.606, 7.73], [3.625, 1.691, 6.869], [9.263, 5.832, 6.0], [8.952, 1.432, 12.474], [5.32, 10.321, 12.07], [7.453, 2.029, 19.783], [7.333, 3.616, 12.363], [5.786, 8.746, 12.289], [1.061, 4.887, 7.967], [0.522, 10.235, 12.549], [0.24, 6.236, 8.36], [2.949, 3.075, 7.356], [9.174, 3.035, 8.097], [0.988, 7.881, 6.128], [7.737, 5.008, 11.518], [1.879, 3.662, 12.717], [4.939, 6.402, 5.469], [7.831, 2.153, 6.039], [10.474, 1.207, 11.98], [0.117, 6.266, 9.948], [4.55, 7.909, 7.549], [4.866, 2.29, 9.972], [6.599, 3.22, 8.097], [0.977, 0.293, 8.011], [2.572, 4.368, 8.23], [7.618, 2.076, 11.813], [0.065, 10.393, 9.281], [0.106, 5.983, 11.542], [7.603, 8.888, 10.558], [10.41, 6.859, 5.408], [2.022, 0.893, 14.878], [3.802, 6.824, 6.584], [7.883, 2.233, 10.228], [9.294, 2.764, 6.473], [7.843, 4.768, 9.907], [5.089, 1.95, 6.201], [6.516, 7.809, 11.161], [5.182, 4.616, 11.268], [7.906, 3.385, 9.074], [0.823, 2.427, 12.573], [3.947, 0.714, 8.102], [2.959, 4.135, 9.744], [9.305, 6.053, 7.624], [0.049, 1.12, 10.359], [6.349, 5.993, 7.579], [1.328, 5.013, 11.963], [4.154, 3.572, 10.696], [7.565, 9.588, 9.073], [6.233, 4.165, 5.642], [0.108, 7.502, 12.149], [6.339, 5.727, 5.973], [6.504, 0.295, 8.847], [4.999, 0.8, 9.342], [0.915, 8.831, 11.698], [2.498, 0.951, 5.957], [7.126, 8.416, 8.054], [6.422, 2.822, 6.51], [9.533, 4.225, 5.748], [9.273, 5.221, 12.012], [5.644, 7.31, 9.889], [2.337, 4.041, 14.19], [4.639, 10.318, 10.588], [5.906, 7.376, 8.284], [2.374, 2.911, 20.167], [9.223, 3.144, 20.028], [0.898, 6.906, 15.297], [9.35, 7.264, 23.849], [6.069, 8.514, 20.053], [2.346, 8.519, 22.265], [3.998, 9.492, 20.509], [2.349, 0.544, 22.46], [4.098, 9.931, 22.748], [5.848, 8.519, 22.267], [2.436, 7.734, 16.606], [0.602, 6.115, 24.273], [4.098, 3.308, 24.22], [9.349, 5.792, 22.463], [0.599, 8.554, 24.222], [5.847, 3.268, 22.263], [7.595, 3.307, 24.219], [7.598, 8.557, 24.224], [4.1, 0.868, 24.273], [10.819, 7.293, 20.178], [4.028, 4.395, 20.584], [4.323, 1.818, 20.044], [4.099, 4.68, 22.748], [0.599, 9.929, 22.751], [9.557, 1.995, 18.358], [5.63, 4.159, 18.404], [0.599, 3.306, 24.218], [7.598, 0.867, 24.278], [2.349, 3.269, 22.264], [9.586, 9.676, 18.456], [11.02, 1.986, 20.395], [4.099, 6.117, 24.276], [5.316, 6.906, 19.169], [9.348, 8.519, 22.267], [5.851, 0.543, 22.459], [10.904, 0.681, 18.81], [6.773, 8.817, 15.322], [5.848, 5.794, 22.46], [0.729, 4.426, 20.702], [7.598, 9.93, 22.753], [9.311, 6.42, 16.069], [2.35, 7.264, 23.847], [5.943, 3.205, 20.158], [9.553, 4.666, 18.706], [2.761, 9.642, 13.873], [9.348, 0.543, 22.464], [2.292, 1.431, 18.641], [5.849, 2.014, 23.847], [7.631, 9.743, 20.685], [9.348, 2.015, 23.848], [5.848, 7.264, 23.849], [7.597, 6.118, 24.273], [4.493, 1.361, 17.02], [4.028, 0.286, 18.75], [0.544, 6.897, 17.434], [0.599, 0.867, 24.274], [2.35, 2.016, 23.847], [1.187, 9.487, 15.562], [0.691, 9.821, 20.532], [2.176, 8.422, 20.176], [7.597, 4.68, 22.748], [2.582, 9.175, 18.222], [0.6, 4.68, 22.748], [2.243, 4.186, 18.549], [7.566, 4.445, 20.622], [7.801, 7.525, 19.456], [9.272, 8.631, 20.103], [2.351, 5.794, 22.457], [0.748, 5.616, 19.144], [4.095, 8.558, 24.219], [9.348, 3.269, 22.265], [4.096, 5.455, 18.716], [6.49, 1.752, 16.054], [2.363, 2.994, 16.318], [7.679, 0.572, 17.789], [3.259, 3.1, 12.006], [6.457, 0.994, 12.13], [1.255, 0.261, 15.717], [3.498, 6.146, 16.897], [2.597, 6.645, 19.488], [4.292, 0.155, 13.256], [5.289, 2.046, 16.181], [0.656, 0.909, 16.609], [6.132, 6.618, 14.935], [7.545, 5.704, 18.004], [7.07, 6.464, 11.903], [10.498, 6.714, 16.192], [4.718, 3.001, 15.551], [4.77, 4.532, 13.642], [6.436, 7.735, 15.102], [3.556, 8.409, 15.134], [5.756, 9.78, 18.552]]}, "run_times": ["melt and quench of 2 cells with the learned potential PET-MAD, 64 runs (164 atoms): 3,120 to 6,365 s each on 4 vCPUs (AMD EPYC, Intel Xeon).", "r²SCAN relaxation, 126 runs (164 atoms): 110 to 1,113 s each on 16 vCPUs (AMD EPYC, Intel Xeon).", "HSE06 single point, 4 runs (164 atoms): 417 to 576 s each on 16 vCPUs (AMD EPYC)."]}